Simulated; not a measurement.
{"formula": "SnTaO3", "space_group": "C2", "property": "point defect", "of": {"defect": "N on O's site", "site": ["O", "4c", 0.1436, 0.0267, 0.3299]}, "method": {"name": "r²SCAN supercell at one k-point, searched from several starting structures in PBEsol, corrected for its size, and set against HSE06's band edges", "program": "VASP 6.6.1, with our DFT code for the band edges and the permittivity, and pydefect 0.10.1 for the correction", "known_error": "Twenty-four acceptors' levels were 0.26 eV from measured ones on average, and mostly too deep; formation energies were 0.5 eV off for Schottky and Frenkel pairs, nearly all in halides, and a like calculation of neutral oxygen vacancies was 0.8 eV off; those tests had no host whose gap r²SCAN closes."}, "notes": ["The values leave out spin–orbit coupling."], "caution": "Some of these results are doubtful; see the notes after them.", "values": {"host_band_gap_eV": 0.06, "stable_charges": [1, 0], "transition_levels": [{"charges": "+1/0", "above_valence_band_eV": 0.06, "below_conduction_band_eV": 0.0, "kind": "shallow donor"}], "formation_energy_with_fermi_level_at_valence_band_top_eV": {"+1": 1.02, "0": 1.08}, "formation_energy_with_fermi_level_in_mid_gap_eV": 1.05, "growth_for_these_energies": {"favours_the_defect": "most", "chemical_potentials_from_elements_at_0_K_eV": {"N": -1.03, "O": -3.06}, "in_equilibrium_with": ["the phases into which the crystal would decompose, in its place", "N₂ gas at 1000 K and 1 bar", "elemental Sn", "solid SnTa₂O₆ from the Materials Project", "solid Ta₂O₅ (structure by analogy)"]}}, "structure": {"cell": {"a": 5.303, "b": 9.185, "c": 7.049, "beta": 103.35}, "sites": [["Sn", "2a", 0, 0, 0], ["Sn", "2a", 0, 0.3326, 0], ["Ta", "2b", 0, 0.1632, 0.5], ["Ta", "2b", 0, 0.5016, 0.5], ["O", "4c", 0.0486, 0.3298, 0.3336], ["O", "4c", 0.1436, 0.0267, 0.3299], ["O", "4c", 0.1517, 0.6284, 0.3395]], "relaxed_in": "r²SCAN", "starting_structure": "a calculated one from the Alexandria database"}, "ground_state": {"method": "r²SCAN", "program": "our DFT code", "energy_above_hull_meV_per_atom": 108, "magnetic_order": "none"}, "notes_on_the_results": {"notes": ["Charges from +1 to −1 were calculated, in a supercell of 60 atoms whose images lie 9.7 Å apart. There, at one mean-value k-point, away from Γ, VASP relaxed twelve defect structures with PBEsol, and then, with r²SCAN, the best at each charge that the defect held. A relaxation stops, often at its first step in the second functional, once it is predicted to gain under 4 meV more in the first or 8 meV in the second, and that gain is counted. One that runs out of steps may have up to 50 meV left. The size correction (after Kumagai and Oba) uses a static permittivity of 34 to 53 by axis, from our DFT code's perturbation theory with r²SCAN. That functional gives this crystal next to no gap, so the permittivity is a rough one, from a coarse k-mesh that avoids the points of high symmetry. Of three sites it is on the one that is lowest at a charge of −1, by 0.03 and 0.37 eV in PBEsol. Its other charges were started only there, and on another site its levels may differ.", "Aligned by the mean electrostatic potential, HSE06's valence-band top lies 0.12 eV below r²SCAN's, and its conduction-band bottom 0.08 eV below r²SCAN's, whose gap is 0.02 eV with the supercell's settings. Since its bands meet or nearly do, r²SCAN's edges needn't be the same states as HSE06's, so whatever rests on them is rough. Unless it is said below, a deep level stays put while those edges move, so its depth changes by that edge's shift.", "The level (+1/0) is shallow: no deeper state of its electron was found by a search that began in PBEsol, and a hydrogen-like model with a calculated band mass of 0.11 free-electron masses binds it by under 0.01 eV.", "At a charge of +1, it has 2 Ta at 1.97 to 2.02 Å and 1 Sn at 2.12 Å, where O had 2 Ta at 2.00 Å and 1 Sn at 2.29 Å, and lies 0.3 Å off the site, and one Sn atom has moved 1.2 Å away from the defect's site.", "These energies put the crystal 108 meV per atom above its competing phases of other formulas, so it is taken as level with them, which narrows the chemical potentials' range or fixes them.", "With the Fermi level at the valence-band top, the formation energy is 2.04 eV at a charge of −1. By these runs that charge is never stable, and in a larger cell the defect may not keep it.", "N₂ and O₂ are taken as no richer than at 1000 K and 1 bar, and all else is at 0 K. No growth is in equilibrium with so unstable a crystal. Its own atoms' chemical potentials are on average 0.11 eV higher than those that are used, and one element's may be many times that, which would shift the formation energies, but not the levels.", "The level (+1/0) lies so near the valence-band top that the charge +1 may not be stable. With so narrow a gap in r²SCAN the bands are far from parabolic, so the band mass is rough, and so is a shallow level's depth. Only the nearest neighbours are listed, so longer bonds may be left out.", "The remaining notes are on the crystal's structure and ground state.", "The ground state's bands, in r²SCAN, touch or overlap only slightly, and that functional can close a real gap."]}, "run_times": {"this_property": ["Our DFT code, r²SCAN single point (10 atoms, 75 k-points): 5 s on 4 vCPUs (AMD EPYC 9R45).", "Our DFT code, HSE06 single point with band energies, 6 runs (10 atoms, 80 k-points): from 72 s (bands at 1 k-point) to 3.9 min (bands at 10 k-points) on 16 vCPUs, summing to 16 min.", "Our DFT code, HSE06 single point (10 atoms, 80 k-points): 64 s on 16 vCPUs (AMD EPYC).", "Our DFT code, r²SCAN single point with band energies (10 atoms, 147 k-points, bands at 4 k-points): 10 s on 4 vCPUs (AMD EPYC).", "Our DFT code, r²SCAN DFPT permittivity and Born charges with their ground state (10 atoms, 45 k-points): 6.4 min on 4 vCPUs (Intel Xeon 6975P-C).", "Our DFT code, r²SCAN DFPT Γ-point phonons with their ground state (10 atoms, 45 k-points): 38 min on 4 vCPUs (Intel Xeon Platinum 8488C).", "pydefect, finite-size charge corrections, 11 runs: 2 to 4 s each on 4 vCPUs, summing to 30 s.", "Its runs, timed or not, include those on the perfect crystal, and any on an element, but not those behind its hull of competing phases."]}}